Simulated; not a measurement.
{"formula": "MoRhPt6", "space_group": "C2/m", "property": "relaxed structure and formation energy", "method": {"name": "r²SCAN", "program": "our DFT code", "known_error": "On alloys and other crystals with few anions or none in our tests, it missed measured formation enthalpies by 0.05 eV per atom and volumes by 1.5% on average. Its competing phases and elements may have used any of our builds. Put on one zero, their energies agreed within 0.13 meV per atom in nine of ten, but about one magnetic run in fifty ended in another state."}, "notes": ["A learned potential took the relaxation's first steps, and DFT finished it. No distortion of lower symmetry was looked for, except any that an order of spins or orbitals brings, so the crystal may be unstable against one.", "The values with spin–orbit coupling rest on a further run, with no atom moved. All the others leave it out. In our tests on six compounds, our DFT code and VASP differed by 0.01 eV per atom on average in the coupling's effect on the formation energy.", "The hull is built from a list of measured and predicted phases of these elements, in the same method. Most of those were relaxed by a learned potential and then loosely by DFT, which in a few left the potential's cell as it was.", "In our tests the cohesive energies of 22 transition metals missed by 0.4 eV per atom on average, and a compound carries its elements' errors in proportion.", "The states at the Fermi level are averaged over about 0.1 eV.", "A label such as Pt1 counts that element's sites, in the structure's order.", "The formation energy is relative to bcc Mo, fcc Rh and fcc Pt.", "Our list of phases has no other structure of this formula, so none was compared."], "values": {"formation_energy_eV_per_atom": -0.2, "energy_above_hull_meV_per_atom": 22, "cohesive_energy_eV_per_atom": 5.84, "band_gap_eV": 0.0, "states_at_fermi_level_per_eV_per_atom": 0.78, "unenhanced_sommerfeld_coefficient_mJ_per_K2_per_mol_of_atoms": 1.84, "density_g_per_cm3": 18.92, "volume_Å3_per_atom": 15.03, "magnetic_order": "none", "formation_energy_with_spin_orbit_eV_per_atom": -0.187, "band_gap_with_spin_orbit_eV": 0.0, "states_at_fermi_level_with_spin_orbit_per_eV_per_atom": 0.9, "dimensions_of_bonding": 3, "is_polar": false, "nearest_neighbours_Å": {"Mo–Pt": 2.72, "Pt–Pt": 2.73, "Rh–Pt": 2.76}, "neighbours": {"Mo": "12 Pt (4 at 2.72, 4 at 2.77 and 4 at 2.78 Å) [cuboctahedron]", "Rh": "12 Pt at 2.76 to 2.81 Å [cuboctahedron]", "Pt1": "8 Pt at 2.73 to 2.79 Å, 3 Mo (2 at 2.77 and 1 at 2.78 Å) and 1 Rh at 2.79 Å [cuboctahedron]", "Pt2": "8 Pt at 2.75 to 2.81 Å, 3 Rh (2 at 2.76 and 1 at 2.81 Å) and 1 Mo at 2.78 Å [cuboctahedron]", "Pt3": "2 Mo at 2.72 Å, 8 Pt at 2.73 to 2.81 Å and 2 Rh at 2.80 Å [cuboctahedron]"}, "shortest_distances_of_other_pairs_Å": {"Mo–Mo": 3.89, "Rh–Rh": 3.89, "Mo–Rh": 3.92}, "lowest_mixture_of_other_formulas": [{"formula": "MoRh2Pt6", "space_group": "P4_2/mnm", "share_of_atoms": 0.562, "formation_energy_eV_per_atom": -0.221, "structure_is_by_analogy": true}, {"formula": "MoPt8", "space_group": "I4/mmm", "share_of_atoms": 0.281, "formation_energy_eV_per_atom": -0.194, "structure_is_from": "Alexandria"}, {"formula": "MoPt4", "space_group": "I4/m", "share_of_atoms": 0.156, "formation_energy_eV_per_atom": -0.279, "structure_is_by_analogy": true}], "energy_above_that_mixture_meV_per_atom": 22}, "structure": {"cell": {"a": 8.823, "b": 3.889, "c": 7.831, "beta": 116.53}, "sites": [["Mo", "2a", 0, 0, 0], ["Rh", "2c", 0, 0, 0.5], ["Pt", "4i", 0.2508, 0, 0.8766], ["Pt", "4i", 0.2524, 0, 0.3741], ["Pt", "4i", 0.4974, 0, 0.7557]], "relaxed_in": "r²SCAN", "before_relaxation": {"source": "a calculated one from the Alexandria database", "space_group": "C2/m", "cell": {"a": 8.887, "b": 3.922, "c": 7.89, "beta": 116.45}, "sites": [["Mo", "2a", 0, 0, 0], ["Rh", "2c", 0, 0, 0.5], ["Pt", "4i", 0.2512, 0, 0.877], ["Pt", "4i", 0.2517, 0, 0.3736], ["Pt", "4i", 0.4977, 0, 0.7554]]}}, "notes_on_the_results": {"notes": ["No lower state came from starting with parallel or opposed spins. The first, coarse run had moments, which died in the relaxation."]}, "run_times": {"relaxation_and_ground_state": ["The learned potential PET-MAD, first guess at the structure, which DFT may not use (8 atoms): 11 s on 4 vCPUs (Intel Xeon).", "Our DFT code, r²SCAN single point, 8 runs (8 atoms): from 9 s (288 k-points, light settings) to 31 s (288 k-points, spin-polarised, light settings) on 4 vCPUs (AMD EPYC), summing to 2.5 min.", "Our DFT code, r²SCAN single point, 5 runs: from 12 s (8 atoms, 800 k-points) to 30 s (16 atoms, 144 k-points, spin-polarised, light settings) on 16 vCPUs (AMD EPYC), summing to 1.7 min.", "Our DFT code, r²SCAN relaxation, 2 runs (8 atoms, 375 k-points, spin-polarised, 5 steps): 24 to 26 s each on 16 vCPUs (AMD EPYC).", "Our DFT code, r²SCAN single point with band energies (8 atoms, 400 k-points, bands at 546 k-points): 16 s on 16 vCPUs (AMD EPYC).", "Our DFT code, r²SCAN single point with density of states (8 atoms, 192 k-points, 1,536-point k-mesh for the density of states): 13 s on 16 vCPUs (AMD EPYC).", "Our DFT code, r²SCAN+SOC single point with density of states (8 atoms, 192 k-points, 1,536-point k-mesh for the density of states): 44 s on 16 vCPUs (AMD EPYC).", "Together these used 70 vCPU-minutes."]}}